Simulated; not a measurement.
{"material": "RhSn on 4H-SiC(000-1)", "family": "contacts to silicon carbide", "design": {"semiconductor": "4H-SiC", "face": "(000-1)", "contact": "RhSn"}, "name": "RhSn on 4H-SiC(000-1)", "semiconductor": "4H-SiC", "semiconductor_face": "(000-1)", "contact": "RhSn", "contact_structure": "relaxed from COD 1538742", "contact_space_group": "P2_13", "spin": "none, so any magnetic order is left out", "terminating_element": null, "segregated_element": null, "method": "Periodic cells of alternating semiconductor and contact, each with two interfaces and its own orientation of the contact, which takes the strain. The learned potential PET-MAD chose each cell's endings and arrangement. Our DFT code then relaxed all but the semiconductor's middle in r²SCAN (PAW, 480 eV). A barrier joins r²SCAN's Fermi level to the bulk's HSE06 band edges through the electrostatic potential in that middle, with spin–orbit coupling in the valence edge. It is the named face's, and the interface energy is the mean of that face's and the opposite one's. The interface energy is against the bulk semiconductor and the strained contact, whose strain energy is the learned potential's, at the chemical potentials given, which are in the middle of any range that is left free, and against the pure element for any added atoms. That with no reservoir has each cell at the potentials that favour it least, of those that the two crystals allow. A relaxation has settled once its forces are under 0.12 eV/Å and the next step promises under 0.03 eV, or once they are under 0.35 eV/Å and two steps have gained under 0.03 eV.", "check_against_measurements": {"summary": "This method failed its comparison with measurements on such contacts. Against 8 published barriers of cleanly laid or reacted contacts on bare 6H-SiC, it was 0.39 eV off (root mean square), and 0.18 eV too high on average. Seven more, on oxygen-covered 3C-SiC, were 0.71 eV too low. Over all 15, the difference between two contacts was 0.51 eV off, which is worse than the 0.41 eV of predicting none, and had the right sign in only 12 of 23 pairs that differ by 0.2 eV or more. Most compounds, and interface energies, are unchecked. The calculated gaps are 0.11 to 0.14 eV under the measured ones in Hara's thesis (Kyoto University). So these values are this method's, and aren't known to be a real contact's.", "properties": {}}, "notes": ["on this polar face the barrier is rough, as the potential's slope in the semiconductor's middle is followed in a straight line to the face", "every interface is clean and at 0 K; the search lets the outer 3 to 4 Å of each crystal mix, which for a reactive metal can take up most or all of the contact, as that may be only 11 Å thick", "the search is short and can miss the lowest arrangement, and the barriers have no image lowering or band bending", "the k-mesh is shifted to leave out the zone's centre, so states at a band's very edge aren't sampled; a negative barrier means that the Fermi level lies in the band, and its size is rough", "VASP supplied the band edges' small steps from the k-mesh to the true extrema, and the spin–orbit shift", "the search could add or remove outer atoms, so the element that meets the contact needn't be the one that usually ends this face"], "electron_barrier_eV": 1.29, "hole_barrier_eV": 1.85, "hse06_band_gap_eV": 3.14, "interface_energy_J_per_m2": 1.29, "interface_energy_with_no_reservoir_J_per_m2": 1.88, "values_are": "means over the cells", "cells_without_a_result": 0, "barrier_standard_error_eV": 0.19, "barrier_standard_error_is": "from the 0.27 eV by which such a contact's cells usually scatter", "chemical_potentials_against_the_elements_eV": {"Si": -0.36, "C": -0.36, "Rh": -0.52, "Sn": -0.52}, "cells": [{"contact_face": "(201)", "contact_strains_percent": [6.8, 3.4], "area_angstrom2": 65.5, "formula": "C64Rh25Si73Sn22", "electron_barrier_eV": 1.33, "hole_barrier_eV": 1.81, "interface_energy_J_per_m2": 1.24, "rough_electron_barrier_at_the_opposite_face_eV": 1.64, "k_mesh": [6, 2, 1], "largest_force_eV_per_angstrom": 0.058, "relaxation_settled": true, "thickest_mixed_layer_angstrom": 0.1, "contact_atoms": 47, "contact_atoms_over_3.6_angstrom_from_the_semiconductors": 30, "structure_from_the_learned_potential": {"lattice_angstrom": [[4.614, 2.664, 0.0], [-6.152, 10.655, 0.0], [0.234, 0.665, 35.442]], "species": ["Sn", "Sn", "Rh", "Rh", "Sn", "Rh", "Sn", "Rh", "Rh", "Rh", "Sn", "Sn", "Rh", "Sn", "Rh", "Sn", "Si", "Si", "Si", "Si", "Si", "Si", "Si", "Si", "Si", "C", "C", "C", "C", "C", "C", "C", "C", "Si", "Si", "Si", "Si", "Si", "Si", "Si", "Si", "C", "C", "C", "C", "C", "C", "C", "C", "Si", "Si", "Si", "Si", "Si", "Si", "Si", "Si", "C", "C", "C", "C", "C", "C", "C", "C", "Si", "Si", "Si", "Si", "Si", "Si", "Si", "Si", "C", "C", "C", "C", "C", "C", "C", "C", "Si", "Si", "Si", "Si", "Si", "Si", "Si", "Si", "C", "C", "C", "C", "C", "C", "C", "C", "Si", "Si", "Si", "Si", "Si", "Si", "Si", "Si", "C", "C", "C", "C", "C", "C", "C", "C", "Si", "Si", "Si", "Si", "Si", "Si", "Si", "Si", "C", "C", "C", "C", "C", "C", "C", "C", "Si", "Si", "Si", "Si", "Si", "Si", "Si", "Si", "C", "C", "C", "C", "C", "C", "C", "C", "Si", "Si", "Si", "Si", "Si", "Si", "Si", "Si", "Rh", "Rh", "Rh", "Rh", "Rh", "Sn", "Sn", "Sn", "Rh", "Sn", "Sn", "Rh", "Rh", "Rh", "Sn", "Sn", "Rh", "Rh", "Sn", "Sn", "Rh", "Rh", "Sn", "Sn", "Rh", "Rh", "Sn", "Sn", "Rh", "Rh", "Sn"], "cartesian_positions_angstrom": [[2.251, 2.193, -15.894], [-2.879, 8.825, -15.223], [-1.557, 6.463, -15.454], [0.904, 4.46, -15.246], [0.327, 8.543, -15.11], [-0.511, 1.474, -15.344], [-1.796, 3.815, -14.892], [-1.209, 10.87, -14.486], [-4.278, 10.836, -14.355], [-1.46, 8.238, -12.952], [0.06, 5.942, -12.984], [0.849, 2.723, -13.073], [-2.78, 5.372, -12.886], [4.253, 2.539, -13.026], [2.714, 4.874, -12.852], [-4.109, 7.613, -12.609], [-2.696, 10.304, -12.709], [-1.514, 8.028, -10.494], [-3.062, 5.329, -10.492], [3.022, 5.305, -10.544], [1.51, 2.681, -10.409], [-3.035, 10.639, -10.378], [-0.022, 5.347, -10.369], [-1.563, 13.298, -10.374], [-4.576, 8.004, -10.191], [-0.042, 3.547, -9.832], [-1.547, 6.247, -9.786], [-4.614, 11.54, -9.831], [1.533, 6.216, -9.792], [0.019, 8.862, -9.731], [3.056, 3.54, -9.785], [-3.028, 8.896, -9.698], [-1.529, 11.548, -9.714], [-1.538, 6.228, -7.892], [1.537, 6.219, -7.902], [-0.019, 3.553, -7.912], [0.015, 8.866, -7.854], [3.06, 3.552, -7.891], [-4.617, 11.546, -7.888], [-3.047, 8.886, -7.83], [-1.534, 11.547, -7.826], [-1.543, 4.445, -7.273], [-0.01, 1.776, -7.282], [1.523, 4.438, -7.278], [0.005, 7.094, -7.247], [-3.085, 12.433, -7.254], [-3.067, 7.105, -7.236], [-4.604, 9.778, -7.241], [-1.515, 9.77, -7.219], [-3.083, 12.436, -5.352], [-0.004, 1.782, -5.368], [-1.528, 9.768, -5.333], [-4.613, 9.774, -5.343], [0.001, 7.098, -5.355], [-3.069, 7.101, -5.346], [1.532, 4.442, -5.371], [-1.541, 4.44, -5.368], [-1.542, 11.549, -4.72], [1.531, 0.895, -4.723], [0.007, 8.875, -4.716], [-3.075, 8.881, -4.718], [1.539, 6.213, -4.726], [-1.534, 6.21, -4.72], [3.072, 3.557, -4.731], [-0.003, 3.554, -4.73], [-1.538, 11.543, -2.832], [1.538, 0.888, -2.832], [0.0, 8.879, -2.832], [-3.076, 8.879, -2.832], [1.538, 6.215, -2.832], [-1.538, 6.215, -2.832], [3.076, 3.552, -2.832], [0.0, 3.552, -2.832], [0.0, 10.655, -2.209], [-3.076, 10.655, -2.209], [-3.076, 5.327, -2.209], [-1.538, 7.991, -2.209], [-1.538, 2.664, -2.209], [0.0, 5.327, -2.209], [0.0, 0.0, -2.209], [1.538, 2.664, -2.209], [0.0, 10.655, -0.315], [-3.076, 10.655, -0.315], [-3.076, 5.327, -0.315], [-1.538, 7.991, -0.315], [-1.538, 2.664, -0.315], [0.0, 5.327, -0.315], [0.0, 0.0, -0.315], [1.538, 2.664, -0.315], [-1.538, 11.543, 0.315], [1.538, 0.888, 0.315], [0.0, 8.879, 0.315], [-3.076, 8.879, 0.315], [1.538, 6.215, 0.315], [-1.538, 6.215, 0.315], [3.076, 3.552, 0.315], [0.0, 3.552, 0.315], [-1.538, 11.543, 2.203], [1.538, 0.888, 2.203], [0.0, 8.879, 2.203], [-3.076, 8.879, 2.203], [1.538, 6.215, 2.203], [-1.538, 6.215, 2.203], [3.076, 3.552, 2.203], [0.0, 3.552, 2.203], [-3.076, 12.431, 2.826], [0.0, 1.776, 2.826], [-1.538, 9.767, 2.826], [-4.614, 9.767, 2.826], [0.0, 7.103, 2.826], [-3.076, 7.103, 2.826], [1.538, 4.44, 2.826], [-1.538, 4.44, 2.826], [-3.065, 12.426, 4.712], [0.006, 1.763, 4.703], [-1.54, 9.775, 4.733], [-4.604, 9.77, 4.73], [-0.006, 7.098, 4.723], [-3.076, 7.113, 4.737], [1.54, 4.434, 4.705], [-1.546, 4.437, 4.715], [-1.524, 11.549, 5.376], [1.554, 0.891, 5.348], [-0.004, 8.88, 5.35], [-3.074, 8.894, 5.411], [1.529, 6.206, 5.355], [-1.546, 6.209, 5.374], [3.079, 3.543, 5.329], [-0.001, 3.54, 5.308], [-0.008, 3.518, 7.167], [3.088, 3.549, 7.199], [-0.016, 8.864, 7.226], [1.567, 0.912, 7.236], [-1.567, 6.184, 7.27], [1.513, 6.178, 7.248], [-1.514, 11.579, 7.273], [-3.068, 8.92, 7.342], [3.063, 5.309, 7.8], [0.036, 0.054, 7.841], [1.549, 2.681, 7.826], [-0.028, 5.257, 7.851], [1.497, 7.951, 7.864], [-1.546, 7.967, 7.887], [-4.606, 7.986, 7.924], [-3.05, 10.739, 7.953], [-1.215, 2.493, 9.648], [-0.111, 4.854, 9.686], [1.248, 2.746, 9.695], [-0.013, 10.105, 9.735], [4.442, 2.875, 9.736], [-1.334, 8.016, 9.771], [1.246, 7.957, 9.751], [-2.886, 11.308, 9.807], [-1.861, 4.25, 11.102], [-0.075, 6.549, 11.165], [1.504, 0.978, 11.234], [-1.781, 9.921, 11.241], [-2.857, 7.137, 11.248], [1.739, 4.536, 11.86], [-4.53, 9.123, 11.958], [-2.62, 11.318, 13.453], [-0.355, 4.964, 13.437], [1.548, 7.68, 13.395], [-1.662, 7.989, 13.473], [2.35, 2.979, 13.843], [-5.214, 10.71, 14.065], [0.035, 10.012, 13.951], [-0.399, 2.336, 13.986], [1.302, 4.924, 15.409], [-2.724, 9.429, 15.554], [-0.142, 7.258, 15.539], [1.98, 1.444, 16.15], [-0.824, 11.603, 16.017], [-1.619, 4.422, 15.864], [3.922, 3.37, 16.486], [-2.98, 6.704, 16.094], [-1.157, 8.865, 17.62], [0.913, 3.47, 17.57], [-2.523, 11.284, 18.145], [-0.407, 5.77, 17.912], [2.903, 5.438, 17.932], [-3.916, 8.288, 18.225], [1.339, 7.784, 18.277], [-5.319, 10.624, 18.744]]}, "structure_relaxed_in_r2scan": {"lattice_angstrom": [[4.614, 2.664, 0.0], [-6.152, 10.655, 0.0], [0.213, 0.71, 35.44]], "species": ["Sn", "Sn", "Rh", "Rh", "Sn", "Rh", "Sn", "Rh", "Rh", "Rh", "Sn", "Sn", "Rh", "Sn", "Rh", "Sn", "Si", "Si", "Si", "Si", "Si", "Si", "Si", "Si", "Si", "C", "C", "C", "C", "C", "C", "C", "C", "Si", "Si", "Si", "Si", "Si", "Si", "Si", "Si", "C", "C", "C", "C", "C", "C", "C", "C", "Si", "Si", "Si", "Si", "Si", "Si", "Si", "Si", "C", "C", "C", "C", "C", "C", "C", "C", "Si", "Si", "Si", "Si", "Si", "Si", "Si", "Si", "C", "C", "C", "C", "C", "C", "C", "C", "Si", "Si", "Si", "Si", "Si", "Si", "Si", "Si", "C", "C", "C", "C", "C", "C", "C", "C", "Si", "Si", "Si", "Si", "Si", "Si", "Si", "Si", "C", "C", "C", "C", "C", "C", "C", "C", "Si", "Si", "Si", "Si", "Si", "Si", "Si", "Si", "C", "C", "C", "C", "C", "C", "C", "C", "Si", "Si", "Si", "Si", "Si", "Si", "Si", "Si", "C", "C", "C", "C", "C", "C", "C", "C", "Si", "Si", "Si", "Si", "Si", "Si", "Si", "Si", "Rh", "Rh", "Rh", "Rh", "Rh", "Sn", "Sn", "Sn", "Rh", "Sn", "Sn", "Rh", "Rh", "Rh", "Sn", "Sn", "Rh", "Rh", "Sn", "Sn", "Rh", "Rh", "Sn", "Sn", "Rh", "Rh", "Sn", "Sn", "Rh", "Rh", "Sn"], "cartesian_positions_angstrom": [[2.304, 2.126, -15.851], [-2.849, 8.758, -15.249], [-1.519, 6.386, -15.404], [0.952, 4.398, -15.268], [0.339, 8.514, -15.107], [-0.465, 1.392, -15.32], [-1.774, 3.765, -14.845], [-1.26, 10.868, -14.51], [-4.267, 10.736, -14.357], [-1.444, 8.223, -12.958], [0.084, 5.923, -12.983], [0.831, 2.699, -13.072], [-2.752, 5.401, -12.85], [4.28, 2.503, -13.019], [2.71, 4.829, -12.813], [-4.134, 7.629, -12.639], [-2.685, 10.288, -12.694], [-1.518, 8.04, -10.486], [-3.07, 5.339, -10.471], [3.024, 5.332, -10.53], [1.506, 2.7, -10.4], [-3.045, 10.644, -10.372], [-0.026, 5.355, -10.376], [-1.57, 13.301, -10.37], [-4.588, 8.017, -10.221], [-0.042, 3.561, -9.815], [-1.548, 6.256, -9.78], [-4.621, 11.552, -9.834], [1.524, 6.233, -9.784], [0.013, 8.883, -9.731], [3.057, 3.554, -9.782], [-3.04, 8.901, -9.699], [-1.54, 11.558, -9.708], [-1.544, 6.237, -7.89], [1.53, 6.229, -7.897], [-0.02, 3.564, -7.906], [0.006, 8.874, -7.858], [3.06, 3.56, -7.887], [-4.62, 11.551, -7.89], [-3.052, 8.888, -7.837], [-1.54, 11.552, -7.831], [-1.546, 4.452, -7.263], [-0.008, 1.784, -7.273], [1.525, 4.447, -7.268], [-0.002, 7.104, -7.239], [-3.089, 12.44, -7.249], [-3.074, 7.11, -7.23], [-4.609, 9.783, -7.241], [-1.524, 9.778, -7.217], [-3.083, 12.437, -5.352], [-0.004, 1.781, -5.365], [-1.532, 9.771, -5.338], [-4.612, 9.777, -5.347], [-0.001, 7.102, -5.352], [-3.074, 7.104, -5.346], [1.532, 4.444, -5.367], [-1.541, 4.444, -5.364], [-1.54, 11.551, -4.718], [1.534, 0.895, -4.72], [0.002, 8.879, -4.712], [-3.076, 8.884, -4.715], [1.538, 6.216, -4.723], [-1.538, 6.215, -4.716], [3.073, 3.558, -4.727], [-0.003, 3.554, -4.727], [-1.538, 11.543, -2.832], [1.538, 0.888, -2.832], [0.0, 8.879, -2.832], [-3.076, 8.879, -2.832], [1.538, 6.215, -2.832], [-1.538, 6.215, -2.832], [3.076, 3.552, -2.832], [0.0, 3.552, -2.832], [0.0, 10.655, -2.209], [-3.076, 10.655, -2.209], [-3.076, 5.327, -2.209], [-1.538, 7.991, -2.209], [-1.538, 2.664, -2.209], [0.0, 5.327, -2.209], [0.0, 0.0, -2.209], [1.538, 2.664, -2.209], [0.0, 10.655, -0.315], [-3.076, 10.655, -0.315], [-3.076, 5.327, -0.315], [-1.538, 7.991, -0.315], [-1.538, 2.664, -0.315], [0.0, 5.327, -0.315], [0.0, 0.0, -0.315], [1.538, 2.664, -0.315], [-1.538, 11.543, 0.315], [1.538, 0.888, 0.315], [0.0, 8.879, 0.315], [-3.076, 8.879, 0.315], [1.538, 6.215, 0.315], [-1.538, 6.215, 0.315], [3.076, 3.552, 0.315], [0.0, 3.552, 0.315], [-1.538, 11.543, 2.203], [1.538, 0.888, 2.203], [0.0, 8.879, 2.203], [-3.076, 8.879, 2.203], [1.538, 6.215, 2.203], [-1.538, 6.215, 2.203], [3.076, 3.552, 2.203], [0.0, 3.552, 2.203], [-3.076, 12.431, 2.826], [0.0, 1.776, 2.826], [-1.538, 9.767, 2.826], [-4.614, 9.767, 2.826], [0.0, 7.103, 2.826], [-3.076, 7.103, 2.826], [1.538, 4.44, 2.826], [-1.538, 4.44, 2.826], [-3.065, 12.426, 4.715], [0.008, 1.767, 4.704], [-1.542, 9.773, 4.733], [-4.604, 9.769, 4.732], [-0.006, 7.098, 4.723], [-3.075, 7.116, 4.737], [1.54, 4.438, 4.707], [-1.55, 4.437, 4.717], [-1.525, 11.547, 5.372], [1.552, 0.893, 5.346], [-0.003, 8.881, 5.345], [-3.074, 8.895, 5.408], [1.527, 6.206, 5.359], [-1.544, 6.209, 5.367], [3.08, 3.546, 5.321], [-0.002, 3.544, 5.306], [-0.003, 3.523, 7.162], [3.093, 3.548, 7.194], [-0.006, 8.867, 7.219], [1.568, 0.912, 7.236], [-1.561, 6.191, 7.265], [1.525, 6.184, 7.256], [-1.512, 11.572, 7.274], [-3.066, 8.912, 7.342], [3.077, 5.304, 7.803], [0.038, 0.05, 7.843], [1.553, 2.685, 7.817], [-0.02, 5.262, 7.846], [1.508, 7.962, 7.868], [-1.535, 7.971, 7.881], [-4.603, 7.982, 7.92], [-3.054, 10.735, 7.95], [-1.198, 2.509, 9.658], [-0.112, 4.868, 9.683], [1.275, 2.759, 9.692], [-0.009, 10.139, 9.744], [4.446, 2.869, 9.74], [-1.324, 8.022, 9.758], [1.273, 7.964, 9.75], [-2.918, 11.289, 9.81], [-1.847, 4.251, 11.116], [-0.058, 6.56, 11.148], [1.486, 1.009, 11.241], [-1.772, 9.916, 11.226], [-2.832, 7.135, 11.237], [1.711, 4.519, 11.831], [-4.503, 9.118, 11.958], [-2.606, 11.307, 13.443], [-0.38, 4.945, 13.441], [1.532, 7.667, 13.412], [-1.682, 7.98, 13.492], [2.361, 2.968, 13.805], [-5.213, 10.715, 14.042], [-0.02, 10.027, 13.97], [-0.402, 2.332, 13.942], [1.281, 4.886, 15.415], [-2.773, 9.42, 15.568], [-0.129, 7.258, 15.558], [1.974, 1.441, 16.12], [-0.848, 11.619, 16.007], [-1.589, 4.394, 15.898], [3.875, 3.406, 16.421], [-2.976, 6.682, 16.088], [-1.173, 8.873, 17.604], [0.912, 3.423, 17.611], [-2.547, 11.299, 18.124], [-0.408, 5.762, 17.928], [2.898, 5.417, 17.954], [-3.942, 8.286, 18.195], [1.32, 7.789, 18.285], [-5.308, 10.635, 18.706]]}}, {"contact_face": "(210)", "contact_strains_percent": [6.8, 3.4], "area_angstrom2": 65.5, "formula": "C64Rh25Si72Sn21", "electron_barrier_eV": 1.25, "hole_barrier_eV": 1.88, "interface_energy_J_per_m2": 1.34, "rough_electron_barrier_at_the_opposite_face_eV": 1.15, "k_mesh": [6, 2, 1], "largest_force_eV_per_angstrom": 0.052, "relaxation_settled": true, "thickest_mixed_layer_angstrom": 0.0, "contact_atoms": 46, "contact_atoms_over_3.6_angstrom_from_the_semiconductors": 28, "structure_from_the_learned_potential": {"lattice_angstrom": [[4.614, 2.664, 0.0], [-6.152, 10.655, 0.0], [-0.029, -0.042, 34.995]], "species": ["Rh", "Rh", "Sn", "Sn", "Sn", "Sn", "Sn", "Rh", "Rh", "Rh", "Rh", "Si", "Si", "Si", "Si", "Si", "Si", "Si", "Si", "C", "C", "C", "C", "C", "C", "C", "C", "Si", "Si", "Si", "Si", "Si", "Si", "Si", "Si", "C", "C", "C", "C", "C", "C", "C", "C", "Si", "Si", "Si", "Si", "Si", "Si", "Si", "Si", "C", "C", "C", "C", "C", "C", "C", "C", "Si", "Si", "Si", "Si", "Si", "Si", "Si", "Si", "C", "C", "C", "C", "C", "C", "C", "C", "Si", "Si", "Si", "Si", "Si", "Si", "Si", "Si", "C", "C", "C", "C", "C", "C", "C", "C", "Si", "Si", "Si", "Si", "Si", "Si", "Si", "Si", "C", "C", "C", "C", "C", "C", "C", "C", "Si", "Si", "Si", "Si", "Si", "Si", "Si", "Si", "C", "C", "C", "C", "C", "C", "C", "C", "Si", "Si", "Si", "Si", "Si", "Si", "Si", "Si", "C", "C", "C", "C", "C", "C", "C", "C", "Si", "Si", "Si", "Si", "Si", "Si", "Si", "Si", "Rh", "Rh", "Rh", "Rh", "Rh", "Rh", "Sn", "Sn", "Sn", "Sn", "Rh", "Rh", "Rh", "Sn", "Sn", "Sn", "Sn", "Rh", "Rh", "Rh", "Rh", "Sn", "Sn", "Sn", "Sn", "Rh", "Rh", "Rh", "Rh", "Sn", "Sn", "Sn", "Sn", "Rh", "Rh"], "cartesian_positions_angstrom": [[-2.645, 5.985, -14.656], [2.154, 5.247, -14.333], [-4.931, 10.518, -13.921], [-0.45, 9.773, -13.61], [-0.373, 4.15, -13.419], [2.543, 2.634, -12.978], [1.014, 7.106, -12.763], [-2.96, 8.906, -12.491], [-0.154, 1.764, -12.355], [-1.516, 11.7, -12.081], [-1.404, 6.146, -12.008], [-1.588, 8.067, -10.483], [-3.074, 10.62, -10.468], [-4.549, 8.051, -10.456], [-1.455, 2.565, -10.433], [-0.026, 0.103, -10.401], [1.444, 2.603, -10.381], [-0.013, 5.322, -10.284], [-3.056, 5.322, -10.325], [-0.003, 8.909, -9.869], [-1.53, 11.552, -9.816], [1.578, 6.173, -9.806], [-4.593, 11.51, -9.755], [-3.071, 8.901, -9.712], [-1.548, 6.264, -9.74], [-0.019, 3.562, -9.712], [3.005, 3.508, -9.722], [-0.002, 8.898, -7.917], [-1.537, 11.555, -7.907], [-4.605, 11.532, -7.868], [-3.076, 8.891, -7.847], [1.557, 6.203, -7.875], [3.053, 3.537, -7.852], [-0.004, 3.552, -7.833], [-1.535, 6.236, -7.851], [-1.53, 9.779, -7.275], [0.012, 7.118, -7.284], [-3.082, 7.108, -7.262], [-4.622, 9.763, -7.252], [-0.004, 1.765, -7.255], [-3.072, 12.417, -7.249], [-1.542, 4.453, -7.25], [1.533, 4.443, -7.228], [-3.074, 12.425, -5.351], [-0.001, 1.773, -5.353], [-1.532, 9.773, -5.362], [-4.618, 9.767, -5.353], [0.005, 7.112, -5.363], [-3.078, 7.105, -5.356], [1.537, 4.443, -5.339], [-1.541, 4.445, -5.348], [-1.536, 11.541, -4.721], [1.537, 0.887, -4.723], [0.001, 8.882, -4.728], [-3.073, 8.882, -4.732], [1.536, 6.221, -4.722], [-1.534, 6.222, -4.73], [3.075, 3.549, -4.722], [-0.004, 3.552, -4.723], [-1.538, 11.543, -2.832], [1.538, 0.888, -2.832], [0.0, 8.879, -2.832], [-3.076, 8.879, -2.832], [1.538, 6.215, -2.832], [-1.538, 6.215, -2.832], [3.076, 3.552, -2.832], [0.0, 3.552, -2.832], [0.0, 10.655, -2.209], [-3.076, 10.655, -2.209], [-3.076, 5.327, -2.209], [-1.538, 7.991, -2.209], [-1.538, 2.664, -2.209], [0.0, 5.327, -2.209], [0.0, 0.0, -2.209], [1.538, 2.664, -2.209], [0.0, 10.655, -0.315], [-3.076, 10.655, -0.315], [-3.076, 5.327, -0.315], [-1.538, 7.991, -0.315], [-1.538, 2.664, -0.315], [0.0, 5.327, -0.315], [0.0, 0.0, -0.315], [1.538, 2.664, -0.315], [-1.538, 11.543, 0.315], [1.538, 0.888, 0.315], [0.0, 8.879, 0.315], [-3.076, 8.879, 0.315], [1.538, 6.215, 0.315], [-1.538, 6.215, 0.315], [3.076, 3.552, 0.315], [0.0, 3.552, 0.315], [-1.538, 11.543, 2.203], [1.538, 0.888, 2.203], [0.0, 8.879, 2.203], [-3.076, 8.879, 2.203], [1.538, 6.215, 2.203], [-1.538, 6.215, 2.203], [3.076, 3.552, 2.203], [0.0, 3.552, 2.203], [-3.076, 12.431, 2.826], [0.0, 1.776, 2.826], [-1.538, 9.767, 2.826], [-4.614, 9.767, 2.826], [0.0, 7.103, 2.826], [-3.076, 7.103, 2.826], [1.538, 4.44, 2.826], [-1.538, 4.44, 2.826], [-3.073, 12.422, 4.731], [0.0, 1.766, 4.722], [-1.533, 9.779, 4.714], [-4.608, 9.772, 4.729], [-0.003, 7.1, 4.71], [-3.071, 7.116, 4.714], [1.536, 4.429, 4.719], [-1.549, 4.44, 4.713], [-1.528, 11.548, 5.38], [1.54, 0.884, 5.387], [0.003, 8.883, 5.317], [-3.062, 8.897, 5.363], [1.53, 6.205, 5.348], [-1.545, 6.219, 5.355], [3.079, 3.538, 5.366], [-0.016, 3.544, 5.332], [0.012, 8.887, 7.178], [-0.039, 3.539, 7.204], [1.509, 6.189, 7.231], [-1.559, 6.214, 7.243], [-3.048, 8.913, 7.256], [3.067, 3.522, 7.258], [-1.497, 11.549, 7.282], [1.544, 0.895, 7.294], [1.507, 7.966, 7.825], [-0.044, 5.31, 7.836], [-4.553, 7.986, 7.841], [1.491, 2.675, 7.846], [3.047, 5.294, 7.86], [-1.514, 8.008, 7.854], [-3.043, 10.689, 7.941], [-6.134, 10.652, 7.949], [1.251, 8.093, 9.688], [-0.012, 5.063, 9.699], [-4.266, 7.69, 9.687], [1.282, 2.998, 9.686], [2.918, 5.17, 9.731], [-1.301, 8.147, 9.711], [-2.89, 10.86, 9.842], [-1.542, 13.266, 9.866], [-1.829, 4.387, 11.066], [2.746, 2.127, 11.134], [-2.832, 8.958, 11.184], [-0.121, 6.801, 11.209], [-1.007, 11.348, 11.227], [-0.106, 1.838, 11.284], [-2.663, 6.496, 12.375], [1.515, 5.074, 12.44], [-4.338, 10.808, 12.617], [-1.024, 9.105, 13.104], [2.079, 2.828, 13.668], [-4.052, 8.448, 13.819], [0.918, 7.248, 14.031], [-0.412, 2.058, 14.204], [-1.876, 12.0, 14.513], [-1.443, 6.292, 14.996], [1.195, 4.688, 15.415], [-4.18, 11.014, 15.493], [-1.437, 9.241, 15.672], [-1.517, 3.85, 16.054], [3.428, 3.145, 16.315], [-3.92, 8.439, 16.468], [0.671, 7.876, 16.671], [0.86, 2.01, 17.22], [-2.388, 11.099, 17.551], [-1.878, 6.818, 17.584], [1.06, 4.612, 17.988], [-5.082, 10.166, 18.412], [-0.307, 9.56, 18.544], [-1.508, 4.05, 18.645], [3.241, 3.308, 19.057], [-2.874, 8.507, 19.522], [-0.008, 6.748, 19.468], [0.812, 2.336, 19.932], [-2.553, 11.123, 20.197]]}, "structure_relaxed_in_r2scan": {"lattice_angstrom": [[4.614, 2.664, 0.0], [-6.152, 10.655, 0.0], [-0.02, 0.021, 35.012]], "species": ["Rh", "Rh", "Sn", "Sn", "Sn", "Sn", "Sn", "Rh", "Rh", "Rh", "Rh", "Si", "Si", "Si", "Si", "Si", "Si", "Si", "Si", "C", "C", "C", "C", "C", "C", "C", "C", "Si", "Si", "Si", "Si", "Si", "Si", "Si", "Si", "C", "C", "C", "C", "C", "C", "C", "C", "Si", "Si", "Si", "Si", "Si", "Si", "Si", "Si", "C", "C", "C", "C", "C", "C", "C", "C", "Si", "Si", "Si", "Si", "Si", "Si", "Si", "Si", "C", "C", "C", "C", "C", "C", "C", "C", "Si", "Si", "Si", "Si", "Si", "Si", "Si", "Si", "C", "C", "C", "C", "C", "C", "C", "C", "Si", "Si", "Si", "Si", "Si", "Si", "Si", "Si", "C", "C", "C", "C", "C", "C", "C", "C", "Si", "Si", "Si", "Si", "Si", "Si", "Si", "Si", "C", "C", "C", "C", "C", "C", "C", "C", "Si", "Si", "Si", "Si", "Si", "Si", "Si", "Si", "C", "C", "C", "C", "C", "C", "C", "C", "Si", "Si", "Si", "Si", "Si", "Si", "Si", "Si", "Rh", "Rh", "Rh", "Rh", "Rh", "Rh", "Sn", "Sn", "Sn", "Sn", "Rh", "Rh", "Rh", "Sn", "Sn", "Sn", "Sn", "Rh", "Rh", "Rh", "Rh", "Sn", "Sn", "Sn", "Sn", "Rh", "Rh", "Rh", "Rh", "Sn", "Sn", "Sn", "Sn", "Rh", "Rh"], "cartesian_positions_angstrom": [[-2.601, 5.897, -14.654], [2.12, 5.247, -14.298], [-4.95, 10.476, -13.905], [-0.496, 9.785, -13.616], [-0.413, 4.148, -13.41], [2.47, 2.595, -12.945], [0.952, 7.137, -12.764], [-3.008, 8.82, -12.567], [-0.236, 1.729, -12.393], [-1.585, 11.693, -12.031], [-1.412, 6.148, -11.98], [-1.601, 8.063, -10.484], [-3.08, 10.64, -10.425], [-4.543, 8.054, -10.469], [-1.439, 2.56, -10.448], [-0.026, 0.119, -10.412], [1.478, 2.617, -10.372], [-0.011, 5.303, -10.298], [-3.073, 5.31, -10.326], [-0.01, 8.91, -9.857], [-1.519, 11.564, -9.808], [1.581, 6.164, -9.81], [-4.597, 11.52, -9.74], [-3.07, 8.912, -9.708], [-1.552, 6.254, -9.746], [-0.008, 3.552, -9.704], [3.016, 3.513, -9.696], [-0.006, 8.899, -7.921], [-1.536, 11.557, -7.911], [-4.604, 11.531, -7.862], [-3.076, 8.894, -7.847], [1.562, 6.195, -7.884], [3.058, 3.537, -7.841], [0.001, 3.552, -7.835], [-1.534, 6.235, -7.862], [-1.53, 9.782, -7.267], [0.016, 7.114, -7.284], [-3.078, 7.108, -7.261], [-4.622, 9.763, -7.241], [-0.0, 1.768, -7.241], [-3.069, 12.417, -7.236], [-1.54, 4.452, -7.249], [1.536, 4.442, -7.218], [-3.071, 12.424, -5.347], [0.001, 1.773, -5.347], [-1.532, 9.774, -5.361], [-4.618, 9.766, -5.35], [0.007, 7.11, -5.367], [-3.077, 7.105, -5.359], [1.538, 4.443, -5.337], [-1.54, 4.444, -5.35], [-1.535, 11.541, -4.716], [1.539, 0.886, -4.718], [0.002, 8.88, -4.728], [-3.072, 8.881, -4.729], [1.538, 6.221, -4.72], [-1.534, 6.221, -4.73], [3.076, 3.549, -4.717], [-0.003, 3.552, -4.719], [-1.538, 11.543, -2.832], [1.538, 0.888, -2.832], [0.0, 8.879, -2.832], [-3.076, 8.879, -2.832], [1.538, 6.215, -2.832], [-1.538, 6.215, -2.832], [3.076, 3.552, -2.832], [0.0, 3.552, -2.832], [0.0, 10.655, -2.209], [-3.076, 10.655, -2.209], [-3.076, 5.327, -2.209], [-1.538, 7.991, -2.209], [-1.538, 2.664, -2.209], [0.0, 5.327, -2.209], [0.0, 0.0, -2.209], [1.538, 2.664, -2.209], [0.0, 10.655, -0.315], [-3.076, 10.655, -0.315], [-3.076, 5.327, -0.315], [-1.538, 7.991, -0.315], [-1.538, 2.664, -0.315], [0.0, 5.327, -0.315], [0.0, 0.0, -0.315], [1.538, 2.664, -0.315], [-1.538, 11.543, 0.315], [1.538, 0.888, 0.315], [0.0, 8.879, 0.315], [-3.076, 8.879, 0.315], [1.538, 6.215, 0.315], [-1.538, 6.215, 0.315], [3.076, 3.552, 0.315], [0.0, 3.552, 0.315], [-1.538, 11.543, 2.203], [1.538, 0.888, 2.203], [0.0, 8.879, 2.203], [-3.076, 8.879, 2.203], [1.538, 6.215, 2.203], [-1.538, 6.215, 2.203], [3.076, 3.552, 2.203], [0.0, 3.552, 2.203], [-3.076, 12.431, 2.826], [0.0, 1.776, 2.826], [-1.538, 9.767, 2.826], [-4.614, 9.767, 2.826], [0.0, 7.103, 2.826], [-3.076, 7.103, 2.826], [1.538, 4.44, 2.826], [-1.538, 4.44, 2.826], [-3.073, 12.423, 4.732], [0.002, 1.766, 4.722], [-1.535, 9.781, 4.716], [-4.609, 9.773, 4.732], [-0.005, 7.1, 4.713], [-3.072, 7.117, 4.716], [1.536, 4.43, 4.719], [-1.55, 4.44, 4.714], [-1.528, 11.55, 5.379], [1.541, 0.885, 5.384], [0.001, 8.884, 5.311], [-3.063, 8.899, 5.36], [1.529, 6.205, 5.347], [-1.547, 6.218, 5.352], [3.081, 3.54, 5.355], [-0.017, 3.546, 5.323], [0.015, 8.89, 7.172], [-0.034, 3.539, 7.192], [1.51, 6.193, 7.234], [-1.558, 6.212, 7.245], [-3.046, 8.916, 7.258], [3.074, 3.531, 7.246], [-1.496, 11.56, 7.287], [1.547, 0.904, 7.297], [1.502, 7.973, 7.822], [-0.04, 5.302, 7.834], [-4.553, 7.99, 7.835], [1.498, 2.689, 7.828], [3.052, 5.298, 7.852], [-1.51, 8.008, 7.844], [-3.038, 10.696, 7.94], [-6.133, 10.664, 7.946], [1.216, 8.088, 9.685], [-0.035, 5.047, 9.702], [-4.276, 7.73, 9.687], [1.336, 3.011, 9.672], [2.932, 5.152, 9.732], [-1.306, 8.114, 9.709], [-2.893, 10.87, 9.844], [-1.55, 13.296, 9.871], [-1.86, 4.393, 11.042], [2.749, 2.13, 11.139], [-2.832, 8.97, 11.163], [-0.119, 6.757, 11.191], [-1.011, 11.388, 11.216], [-0.044, 1.862, 11.253], [-2.676, 6.502, 12.392], [1.534, 5.085, 12.496], [-4.33, 10.812, 12.65], [-1.071, 9.121, 13.122], [2.063, 2.785, 13.699], [-4.084, 8.438, 13.807], [0.902, 7.301, 14.047], [-0.433, 2.056, 14.223], [-1.878, 12.019, 14.569], [-1.461, 6.293, 15.018], [1.166, 4.671, 15.431], [-4.146, 10.973, 15.56], [-1.407, 9.204, 15.708], [-1.555, 3.843, 16.071], [3.423, 3.168, 16.351], [-3.908, 8.416, 16.47], [0.675, 7.83, 16.717], [0.891, 1.992, 17.242], [-2.359, 11.08, 17.584], [-1.888, 6.803, 17.62], [1.124, 4.608, 18.0], [-5.087, 10.16, 18.438], [-0.269, 9.564, 18.575], [-1.44, 3.986, 18.651], [3.253, 3.306, 19.12], [-2.868, 8.498, 19.548], [-0.002, 6.716, 19.469], [0.776, 2.37, 19.944], [-2.571, 11.127, 20.207]]}}], "notes_on_the_results": {"notes": ["the search could add or remove atoms at the chemical potentials given, as if from a reservoir, and the interface energy includes what that gained; had the two crystals been their only source, with pure elements left over, the same cells would give 1.88 J/m², or less if those elements reacted in turn"]}, "run_times": ["structure search with the learned potential PET-MAD, 2 runs (182 to 184 atoms): 1,008 to 1,103 s each on 16 vCPUs (AMD EPYC).", "r²SCAN relaxation in our DFT code, 2 runs (182 to 184 atoms): 265 to 461 s each on 16 vCPUs (AMD EPYC).", "r²SCAN single point in our DFT code (184 atoms): 363 s on 16 vCPUs (AMD EPYC).", "r²SCAN single point in our DFT code (182 atoms): 125 s on 16 vCPUs (AMD EPYC)."]}